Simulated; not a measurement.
{"formula": "FeSb2Se4", "space_group": "C2/m", "property": "band gap and magnetic moments under pressure", "method": {"name": "r²SCAN+rVV10, from cells of slightly less and more volume with the shape and atoms relaxed, at 0 K", "program": "dft", "known_error": "In our tests of r²SCAN on nine mostly stiff crystals without moments, the gap's dE/d ln V was on average 1.0 eV from the measured one and its dE/dP 7 meV per GPa, though a soft crystal's error per GPa can be many times that, and those tests say nothing of a magnet's slopes."}, "notes": ["Its molecules, chains or layers are only weakly bound to one another, so the modulus, and any slope per GPa, is rough.", "The slopes leave out spin–orbit coupling, which can change them.", "The remaining notes are on the crystal's structure and ground state.", "Without a U, the gap in r²SCAN+rVV10 of a compound with moments on an open d shell can be several times too narrow.", "r²SCAN+rVV10 can choose the wrong magnetic order, or give one to a crystal that really has none."], "caution": "Some of these results are doubtful; see the notes after them.", "values": {"gap_slope_with_pressure_meV_per_GPa": -15.1, "gap_slope_with_log_volume_eV": 0.41, "least_direct_gap_slope_with_log_volume_eV": 1.09, "log_moment_slope_with_log_volume": 0.11, "hydrostatic_bulk_modulus_GPa": 26.9}, "structure": {"cell": {"a": 12.862, "b": 3.981, "c": 15.284, "beta": 115.06}, "sites": [["Fe", "2a", 0, 0, 0], ["Fe", "2d", 0, 0.5, 0.5], ["Sb", "4i", 0.1472, 0, 0.3767], ["Sb", "4i", 0.2225, 0, 0.8689], ["Se", "4i", 0.153, 0, 0.5512], ["Se", "4i", 0.1551, 0, 0.1693], ["Se", "4i", 0.3877, 0, 0.0438], ["Se", "4i", 0.4861, 0, 0.3264]], "relaxed_in": "r²SCAN+rVV10", "starting_structure": "a calculated one from the Open Quantum Materials Database"}, "ground_state": {"method": "r²SCAN+rVV10", "program": "dft", "energy_above_hull_meV_per_atom": 39, "band_gap_eV": 0.55, "band_gap_with_spin_orbit_eV": 0.51, "magnetic_order": "antiferromagnetic"}, "notes_on_the_results": {"notes": ["With 2% less and more volume (steps of 0.02 in ln V), and the shape and atoms relaxed, in the same magnetic order, the pressure changes by +0.59 and −0.49 GPa, which is a bulk modulus of 26.9 GPa. Each 1% of volume changes a by 0.20%, b by 0.10% and c by 0.63%, and the angles too.", "The r²SCAN+rVV10 gap changes by −9 meV when squeezed and by +7 meV when stretched, so dE/d ln V is 0.41 eV and dE/dP is −15.1 meV per GPa.", "The least direct gap changes by −20 meV when squeezed and by +23 meV when stretched, so its dE/d ln V is 1.09 eV and its dE/dP is −40.3 meV per GPa.", "The integral of the spin density's size, which is 0.55 μB per atom, changes by −0.23% when squeezed and by +0.21% when stretched, so d ln m/d ln V is 0.11.", "A slope of under 1 eV in the volume is within the method's error, so even its sign is unsure."]}, "run_times": {"this_property": ["r²SCAN+rVV10 relaxation in a fixed cell, 9 runs (28 atoms, 60 k-points, spin-polarised): from 65 s (3 steps) to 4.0 min (6 steps) on 16 vCPUs (AMD EPYC), summing to 22 min.", "r²SCAN+rVV10 single point with band energies, 3 runs (28 atoms, 60 k-points, spin-polarised): from 62 s (bands at 26 k-points) to 1.7 min (bands at 37 k-points) on 16 vCPUs (AMD EPYC), summing to 3.9 min.", "Together these used 6.8 vCPU-hours."]}}